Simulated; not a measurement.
{"formula": "Sr2LaUO6", "space_group": "P2_1/c", "property": "band gap", "method": {"name": "HSE06, without phonons or spin–orbit coupling", "program": "dft", "known_error": "We have no test on such magnets, and in our tests on four magnetic dioxides of actinides HSE06 missed the measured gap by 0.3 eV on average."}, "notes": ["Spin–orbit coupling, which is left out, splits a partly filled f shell, and may change this gap markedly.", "Coordinates of k are in the reciprocal axes of the conventional cell.", "The remaining notes are on the crystal's structure and ground state.", "The ground state's moments on uranium are the spins alone, without the orbital moments that spin–orbit coupling brings. The real moments on uranium, and their order, may be quite different, or they may vanish.", "r²SCAN+U can choose the wrong magnetic order, or give one to a crystal that really has none."], "caution": "The crystal's structure or ground state is in some doubt; see the notes after the results.", "structure": {"cell": {"a": 6.043, "b": 6.24, "c": 10.571, "beta": 124.83}, "sites": [["Sr", "4e", 0.2609, 0.0486, 0.7469], ["La", "2a", 0, 0, 0], ["U", "2d", 0.5, 0, 0.5], ["O", "4e", 0.1504, 0.0544, 0.2658], ["O", "4e", 0.2672, 0.6851, 0.0555], ["O", "4e", 0.3859, 0.2152, 0.0692]], "relaxed_in": "r²SCAN+U (U = 1 eV on uranium)", "starting_structure": "a calculated one from the Alexandria database"}, "values": {"band_gap_eV": 3.9, "gap_type": "direct", "valence_top_at": "zone-boundary point k = (0, 0.5, 0.5)", "conduction_bottom_at": "zone-boundary point k = (0, 0.5, 0.5)", "least_direct_gap_eV": 3.9, "band_gap_with_spin_orbit_eV": null, "sizes_of_the_largest_moments_within_atomic_spheres_μB": {"U": 0.88}}, "ground_state": {"method": "r²SCAN+U", "program": "dft", "energy_above_hull_meV_per_atom": 0, "band_gap_eV": 2.66, "band_gap_with_spin_orbit_eV": 2.43, "magnetic_order": "ferromagnetic", "kind_of_order_is_decided_in_this_method": false}, "notes_on_the_results": {"notes": ["Both edges belong to the majority spin.", "The valence bands are as high at Γ, to within 0.01 eV.", "HSE06 with spin–orbit coupling isn't set up here for magnets. The change that the coupling makes in r²SCAN+U would leave a gap of 3.67 eV, but what it does to this partly filled shell there needn't hold in HSE06.", "The remaining notes are on the crystal's structure and ground state.", "The magnetic order is undecided, since the lowest states are too close to rank with confidence.", "The gap depends on the order: in r²SCAN+U and on the same k-points, another state, with opposed spins and no net moment, has a gap that is 0.12 eV wider."]}, "run_times": {"this_property": ["HSE06 single point with band energies, 2 runs (20 atoms, 24 k-points, bands at 5 k-points, spin-polarised): 5.9 to 7.1 min each on 16 vCPUs (Intel Xeon).", "PBEsol+U single point, 2 runs (20 atoms, 8 k-points, spin-polarised): 19 to 23 s each on 4 vCPUs (Intel Xeon).", "PBEsol+U search for the lowest filling of the orbitals (20 atoms, 8 k-points, spin-polarised, light settings): 2.7 min on 4 vCPUs (Intel Xeon).", "Together these used 3.7 vCPU-hours."]}}